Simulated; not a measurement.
{"series": "dissociative adsorption, as the strain changes (reaction: SiH₄(g) → SiH₃* + H*; crystal: Ge; face: (001)-2×1; cover of the other sites: none; at the two atoms of one dimer (bare Ge and bare Ge))", "what_changes": "the strain", "about": "These values are gathered from the members' own records, and the series may have further members that aren't given here. A pair of members is compared in the methods that have both. The methods disagree on it if two put it in opposite orders, each by more than any stated margin, and it's otherwise too close to tell if one is within that margin. Signs are counted likewise. A percentage is null where the mean size is within the margin. Agreement between methods doesn't show that they're right.", "quantities": [{"quantity": "the barrier from the lowest earlier minimum on the surface to the saddle, in eV", "methods_and_checks": ["Plane-wave PAW DFT on slabs in the DFT code, with no zero-point terms. A learned potential proposed the structures, r²SCAN+rVV10 converged them, and any other method is a single point on those. This sort of step missed our check against measurements. Against 3 measured activation energies of hydrides' and HCl's sticking on Si(001) and Ge(001), with zero-point terms added and the lowest of our mechanisms for each, r²SCAN+rVV10 was off by 0.33 eV on average (98% of their mean size), and too low in each. On the same structures the error was 0.26 eV (77%) in HSE06-D3(BJ), 0.21 eV (62%) in rev-vdW-DF2, 0.19 eV (57%) in RPBE. An apparent activation energy of sticking is only a rough measure of the saddle's energy from the gas. RPBE has no dispersion term, so can put a state that dispersion binds, as it does a large adsorbed molecule, far too high. The methods' agreement is therefore also counted without it."], "members": [{"member": "strained by −3.0% in its plane", "r²SCAN+rVV10": 0.6, "HSE06-D3(BJ)": 0.69, "rev-vdW-DF2": 0.74, "RPBE": 0.75}, {"member": "strained by −1.5% in its plane", "r²SCAN+rVV10": 0.6, "HSE06-D3(BJ)": 0.71, "rev-vdW-DF2": 0.72, "RPBE": 0.58}, {"member": "none", "r²SCAN+rVV10": 0.57, "HSE06-D3(BJ)": 0.68, "rev-vdW-DF2": 0.68, "RPBE": 0.54}, {"member": "strained by +1.5% in its plane", "r²SCAN+rVV10": 0.53, "HSE06-D3(BJ)": 0.64, "rev-vdW-DF2": 0.64, "RPBE": 0.51}], "agreement": {"margin": 0.03, "all methods but RPBE": {"on_each_member's_sign": {"agree": 4, "disagree": 0}, "on_each_pair's_order": {"agree": 3, "disagree": 0, "too_close_to_tell": 3}}, "all methods": {"on_each_member's_sign": {"agree": 4, "disagree": 0}, "on_each_pair's_order": {"agree": 2, "disagree": 0, "too_close_to_tell": 4}}, "HSE06-D3(BJ) against r²SCAN+rVV10": {"on_each_member's_sign": {"agree": 4, "disagree": 0}, "on_each_pair's_order": {"agree": 3, "disagree": 0, "too_close_to_tell": 3}, "mean_difference": 0.105, "mean_absolute_difference_as_percent_of_the_mean_size": 18.3, "mean_absolute_difference_in_changes_between_members_as_percent_of_their_mean_size": 25.0}, "rev-vdW-DF2 against r²SCAN+rVV10": {"on_each_member's_sign": {"agree": 4, "disagree": 0}, "on_each_pair's_order": {"agree": 3, "disagree": 0, "too_close_to_tell": 3}, "mean_difference": 0.12, "mean_absolute_difference_as_percent_of_the_mean_size": 20.9, "mean_absolute_difference_in_changes_between_members_as_percent_of_their_mean_size": 41.7}, "RPBE against r²SCAN+rVV10": {"on_each_member's_sign": {"agree": 4, "disagree": 0}, "on_each_pair's_order": {"agree": 2, "disagree": 0, "too_close_to_tell": 4}, "mean_difference": 0.02, "mean_absolute_difference_as_percent_of_the_mean_size": 9.6, "mean_absolute_difference_in_changes_between_members_as_percent_of_their_mean_size": 225.0}}}, {"quantity": "the largest rise on the whole way from the reactants to the products, any desorption included, in eV", "methods_and_checks": ["Plane-wave PAW DFT on slabs in the DFT code, with no zero-point terms. A learned potential proposed the structures, r²SCAN+rVV10 converged them, and any other method is a single point on those. This sort of step missed our check against measurements. Against 3 measured activation energies of hydrides' and HCl's sticking on Si(001) and Ge(001), with zero-point terms added and the lowest of our mechanisms for each, r²SCAN+rVV10 was off by 0.33 eV on average (98% of their mean size), and too low in each. On the same structures the error was 0.26 eV (77%) in HSE06-D3(BJ), 0.21 eV (62%) in rev-vdW-DF2, 0.19 eV (57%) in RPBE. An apparent activation energy of sticking is only a rough measure of the saddle's energy from the gas. RPBE has no dispersion term, so can put a state that dispersion binds, as it does a large adsorbed molecule, far too high. The methods' agreement is therefore also counted without it."], "members": [{"member": "strained by −3.0% in its plane", "r²SCAN+rVV10": 0.6, "HSE06-D3(BJ)": 0.69, "rev-vdW-DF2": 0.74, "RPBE": 0.85}, {"member": "strained by −1.5% in its plane", "r²SCAN+rVV10": 0.6, "HSE06-D3(BJ)": 0.71, "rev-vdW-DF2": 0.72, "RPBE": 0.81}, {"member": "none", "r²SCAN+rVV10": 0.57, "HSE06-D3(BJ)": 0.68, "rev-vdW-DF2": 0.68, "RPBE": 0.75}, {"member": "strained by +1.5% in its plane", "r²SCAN+rVV10": 0.53, "HSE06-D3(BJ)": 0.64, "rev-vdW-DF2": 0.64, "RPBE": 0.7}], "agreement": {"margin": 0.03, "all methods but RPBE": {"on_each_member's_sign": {"agree": 4, "disagree": 0}, "on_each_pair's_order": {"agree": 3, "disagree": 0, "too_close_to_tell": 3}}, "all methods": {"on_each_member's_sign": {"agree": 4, "disagree": 0}, "on_each_pair's_order": {"agree": 3, "disagree": 0, "too_close_to_tell": 3}}, "HSE06-D3(BJ) against r²SCAN+rVV10": {"on_each_member's_sign": {"agree": 4, "disagree": 0}, "on_each_pair's_order": {"agree": 3, "disagree": 0, "too_close_to_tell": 3}, "mean_difference": 0.105, "mean_absolute_difference_as_percent_of_the_mean_size": 18.3, "mean_absolute_difference_in_changes_between_members_as_percent_of_their_mean_size": 25.0}, "rev-vdW-DF2 against r²SCAN+rVV10": {"on_each_member's_sign": {"agree": 4, "disagree": 0}, "on_each_pair's_order": {"agree": 3, "disagree": 0, "too_close_to_tell": 3}, "mean_difference": 0.12, "mean_absolute_difference_as_percent_of_the_mean_size": 20.9, "mean_absolute_difference_in_changes_between_members_as_percent_of_their_mean_size": 41.7}, "RPBE against r²SCAN+rVV10": {"on_each_member's_sign": {"agree": 4, "disagree": 0}, "on_each_pair's_order": {"agree": 3, "disagree": 0, "too_close_to_tell": 3}, "mean_difference": 0.203, "mean_absolute_difference_as_percent_of_the_mean_size": 35.2, "mean_absolute_difference_in_changes_between_members_as_percent_of_their_mean_size": 112.5}}}, {"quantity": "the saddle's energy from the gas, in eV", "methods_and_checks": ["Plane-wave PAW DFT on slabs in the DFT code, with no zero-point terms. A learned potential proposed the structures, r²SCAN+rVV10 converged them, and any other method is a single point on those. This sort of step missed our check against measurements. Against 3 measured activation energies of hydrides' and HCl's sticking on Si(001) and Ge(001), with zero-point terms added and the lowest of our mechanisms for each, r²SCAN+rVV10 was off by 0.33 eV on average (98% of their mean size), and too low in each. On the same structures the error was 0.26 eV (77%) in HSE06-D3(BJ), 0.21 eV (62%) in rev-vdW-DF2, 0.19 eV (57%) in RPBE. An apparent activation energy of sticking is only a rough measure of the saddle's energy from the gas. RPBE has no dispersion term, so can put a state that dispersion binds, as it does a large adsorbed molecule, far too high. The methods' agreement is therefore also counted without it."], "members": [{"member": "strained by −3.0% in its plane", "r²SCAN+rVV10": 0.27, "HSE06-D3(BJ)": 0.26, "rev-vdW-DF2": 0.48, "RPBE": 0.85}, {"member": "strained by −1.5% in its plane", "r²SCAN+rVV10": 0.23, "HSE06-D3(BJ)": 0.24, "rev-vdW-DF2": 0.44, "RPBE": 0.81}, {"member": "none", "r²SCAN+rVV10": 0.2, "HSE06-D3(BJ)": 0.2, "rev-vdW-DF2": 0.4, "RPBE": 0.75}, {"member": "strained by +1.5% in its plane", "r²SCAN+rVV10": 0.16, "HSE06-D3(BJ)": 0.17, "rev-vdW-DF2": 0.35, "RPBE": 0.7}], "agreement": {"margin": 0.03, "all methods but RPBE": {"on_each_member's_sign": {"agree": 4, "disagree": 0}, "on_each_pair's_order": {"agree": 3, "disagree": 0, "too_close_to_tell": 3}}, "all methods": {"on_each_member's_sign": {"agree": 4, "disagree": 0}, "on_each_pair's_order": {"agree": 3, "disagree": 0, "too_close_to_tell": 3}}, "HSE06-D3(BJ) against r²SCAN+rVV10": {"on_each_member's_sign": {"agree": 4, "disagree": 0}, "on_each_pair's_order": {"agree": 3, "disagree": 0, "too_close_to_tell": 3}, "mean_difference": 0.0025, "mean_absolute_difference_as_percent_of_the_mean_size": 3.5, "mean_absolute_difference_in_changes_between_members_as_percent_of_their_mean_size": 19.4}, "rev-vdW-DF2 against r²SCAN+rVV10": {"on_each_member's_sign": {"agree": 4, "disagree": 0}, "on_each_pair's_order": {"agree": 5, "disagree": 0, "too_close_to_tell": 1}, "mean_difference": 0.202, "mean_absolute_difference_as_percent_of_the_mean_size": 94.2, "mean_absolute_difference_in_changes_between_members_as_percent_of_their_mean_size": 19.4}, "RPBE against r²SCAN+rVV10": {"on_each_member's_sign": {"agree": 4, "disagree": 0}, "on_each_pair's_order": {"agree": 5, "disagree": 0, "too_close_to_tell": 1}, "mean_difference": 0.562, "mean_absolute_difference_as_percent_of_the_mean_size": 261.6, "mean_absolute_difference_in_changes_between_members_as_percent_of_their_mean_size": 41.7}}}, {"quantity": "the adsorption energy, in eV", "methods_and_checks": ["Plane-wave PAW DFT on slabs in the DFT code, with no zero-point terms. A learned potential proposed the structures, r²SCAN+rVV10 converged them, and any other method is a single point on those. This sort of step missed our check against measurements. Against 3 measured activation energies of hydrides' and HCl's sticking on Si(001) and Ge(001), with zero-point terms added and the lowest of our mechanisms for each, r²SCAN+rVV10 was off by 0.33 eV on average (98% of their mean size), and too low in each. On the same structures the error was 0.26 eV (77%) in HSE06-D3(BJ), 0.21 eV (62%) in rev-vdW-DF2, 0.19 eV (57%) in RPBE. An apparent activation energy of sticking is only a rough measure of the saddle's energy from the gas. RPBE has no dispersion term, so can put a state that dispersion binds, as it does a large adsorbed molecule, far too high. The methods' agreement is therefore also counted without it."], "members": [{"member": "strained by −3.0% in its plane", "r²SCAN+rVV10": -0.34, "HSE06-D3(BJ)": -0.42, "rev-vdW-DF2": -0.26, "RPBE": 0.1}, {"member": "strained by −1.5% in its plane", "r²SCAN+rVV10": -0.36, "HSE06-D3(BJ)": -0.47, "rev-vdW-DF2": -0.27, "RPBE": 0.23}, {"member": "none", "r²SCAN+rVV10": -0.37, "HSE06-D3(BJ)": -0.48, "rev-vdW-DF2": -0.28, "RPBE": 0.21}, {"member": "strained by +1.5% in its plane", "r²SCAN+rVV10": -0.37, "HSE06-D3(BJ)": -0.48, "rev-vdW-DF2": -0.29, "RPBE": 0.19}], "agreement": {"margin": 0.03, "all methods but RPBE": {"on_each_member's_sign": {"agree": 4, "disagree": 0}, "on_each_pair's_order": {"agree": 0, "disagree": 0, "too_close_to_tell": 6}}, "all methods": {"on_each_member's_sign": {"agree": 0, "disagree": 4}, "on_each_pair's_order": {"agree": 0, "disagree": 3, "too_close_to_tell": 3}}, "HSE06-D3(BJ) against r²SCAN+rVV10": {"on_each_member's_sign": {"agree": 4, "disagree": 0}, "on_each_pair's_order": {"agree": 0, "disagree": 0, "too_close_to_tell": 6}, "mean_difference": -0.102, "mean_absolute_difference_as_percent_of_the_mean_size": 28.5, "mean_absolute_difference_in_changes_between_members_as_percent_of_their_mean_size": null}, "rev-vdW-DF2 against r²SCAN+rVV10": {"on_each_member's_sign": {"agree": 4, "disagree": 0}, "on_each_pair's_order": {"agree": 0, "disagree": 0, "too_close_to_tell": 6}, "mean_difference": 0.085, "mean_absolute_difference_as_percent_of_the_mean_size": 23.6, "mean_absolute_difference_in_changes_between_members_as_percent_of_their_mean_size": null}, "RPBE against r²SCAN+rVV10": {"on_each_member's_sign": {"agree": 0, "disagree": 4}, "on_each_pair's_order": {"agree": 0, "disagree": 0, "too_close_to_tell": 6}, "mean_difference": 0.542, "mean_absolute_difference_as_percent_of_the_mean_size": 150.7, "mean_absolute_difference_in_changes_between_members_as_percent_of_their_mean_size": null}}}, {"quantity": "the reaction energy, in eV", "methods_and_checks": ["Plane-wave PAW DFT on slabs in the DFT code, with no zero-point terms. A learned potential proposed the structures, r²SCAN+rVV10 converged them, and any other method is a single point on those. This sort of step missed our check against measurements. Against 3 measured activation energies of hydrides' and HCl's sticking on Si(001) and Ge(001), with zero-point terms added and the lowest of our mechanisms for each, r²SCAN+rVV10 was off by 0.33 eV on average (98% of their mean size), and too low in each. On the same structures the error was 0.26 eV (77%) in HSE06-D3(BJ), 0.21 eV (62%) in rev-vdW-DF2, 0.19 eV (57%) in RPBE. An apparent activation energy of sticking is only a rough measure of the saddle's energy from the gas. RPBE has no dispersion term, so can put a state that dispersion binds, as it does a large adsorbed molecule, far too high. The methods' agreement is therefore also counted without it."], "members": [{"member": "strained by −3.0% in its plane", "r²SCAN+rVV10": -1.52, "HSE06-D3(BJ)": -1.59, "rev-vdW-DF2": -1.13, "RPBE": -0.77}, {"member": "strained by −1.5% in its plane", "r²SCAN+rVV10": -1.48, "HSE06-D3(BJ)": -1.54, "rev-vdW-DF2": -1.1, "RPBE": -0.77}, {"member": "none", "r²SCAN+rVV10": -1.54, "HSE06-D3(BJ)": -1.6, "rev-vdW-DF2": -1.16, "RPBE": -0.83}, {"member": "strained by +1.5% in its plane", "r²SCAN+rVV10": -1.55, "HSE06-D3(BJ)": -1.6, "rev-vdW-DF2": -1.17, "RPBE": -0.85}], "agreement": {"margin": 0.03, "all methods but RPBE": {"on_each_member's_sign": {"agree": 4, "disagree": 0}, "on_each_pair's_order": {"agree": 2, "disagree": 0, "too_close_to_tell": 4}}, "all methods": {"on_each_member's_sign": {"agree": 4, "disagree": 0}, "on_each_pair's_order": {"agree": 2, "disagree": 0, "too_close_to_tell": 4}}, "HSE06-D3(BJ) against r²SCAN+rVV10": {"on_each_member's_sign": {"agree": 4, "disagree": 0}, "on_each_pair's_order": {"agree": 3, "disagree": 0, "too_close_to_tell": 3}, "mean_difference": -0.06, "mean_absolute_difference_as_percent_of_the_mean_size": 3.9, "mean_absolute_difference_in_changes_between_members_as_percent_of_their_mean_size": 26.1}, "rev-vdW-DF2 against r²SCAN+rVV10": {"on_each_member's_sign": {"agree": 4, "disagree": 0}, "on_each_pair's_order": {"agree": 2, "disagree": 0, "too_close_to_tell": 4}, "mean_difference": 0.383, "mean_absolute_difference_as_percent_of_the_mean_size": 25.1, "mean_absolute_difference_in_changes_between_members_as_percent_of_their_mean_size": 13.0}, "RPBE against r²SCAN+rVV10": {"on_each_member's_sign": {"agree": 4, "disagree": 0}, "on_each_pair's_order": {"agree": 2, "disagree": 0, "too_close_to_tell": 4}, "mean_difference": 0.718, "mean_absolute_difference_as_percent_of_the_mean_size": 47.1, "mean_absolute_difference_in_changes_between_members_as_percent_of_their_mean_size": 65.2}}}]}